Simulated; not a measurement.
{"material": "A free film of polar orthorhombic (Pca2₁) ZrO2 with (101) faces, 8 layers of cations thick, at its crystal's own lattice, with 3 × (O added as a peroxide) on each face of the cell", "series": ["A free film of polar orthorhombic (Pca2₁) ZrO2 with (101) faces, 8 layers of cations thick, at its crystal's own lattice, with both faces ended alike. What changes is the ending.", "A free film of a compound in the phase polar orthorhombic (Pca2₁) with (101) faces, 8 layers of cations thick, at its crystal's own lattice, with 3 × (O added as a peroxide) on each face of the cell. What changes is the compound.", "A free film of ZrO2 with faces that come from the fluorite cube's {110}, 8 layers of cations thick, at its crystal's own lattice, with 3 × (O added as a peroxide) on each face of the cell. What changes is the phase and its face.", "A free film of polar orthorhombic (Pca2₁) ZrO2 with (101) faces, 8 layers of cations thick, at its crystal's own lattice, with n × (O added as a peroxide) on each face of the cell. What changes is the number n."], "method": "Plane-wave PAW DFT in VASP 6.6.1, with static nuclei and a 600 eV cutoff, on a neutral periodic film of Zr16O38 with 14 Å of vacuum and a dipole correction. It was cut from the crystal's r²SCAN+rVV10 structure (indexed on a cell of 5.273, 5.062 and 5.085 Å at 90.0°, 90.0° and 90.0°), with a face of 5.062 × 7.325 Å at 90.0°. Energies are on a 2×1 k-mesh that is shifted off Γ. Levels are on a 2×2 one with Γ, which can miss a band's edge, and so are HSE06's energies, as differences from r²SCAN+rVV10's. One-shot HSE06 is HSE06's energy and levels on r²SCAN+rVV10's orbitals, without self-consistency. There is no vibrational energy, substrate or electrode. The learned potential PET-MAD, with an electrostatic term of ours, relaxed 1429 arrangements of a face on 2 cuts of the crystal, with the inside held, and then 74 whole films. It also relaxed 1 start made from the forms that like films take at another thickness or strain, in a smaller cell or in a like compound. With steps from PET-MAD, r²SCAN+rVV10 relaxed 6 structures, and this is the lowest that keeps the phase. The others ended -0.01, +0.03, +0.18, +0.53 and +0.56 eV from it. No larger cell was searched, and no other phase unless this film or a like one fell into it. Every atom was free, with no symmetry. The other functionals' values are single points on that structure and on its crystal's. By our own marks, a film keeps its phase if at most a twentieth of its middle layers' bonds break, as few are new, and as vectors they lie within 0.35 Å of the crystal's on average. A bond that moves by over 1.2 Å counts as broken.", "known_errors": ["We have no measured energy for this sort of ending.", "The crystals' ionisation energies in HSE06, one-shot or self-consistent, against 9 from photoemission on oxides and GaN: 7% off on average (our mark is 10%), and 3 are too large in size; the changes between them are 71% off (mark 50%), and 24 of 27 go the right way. This missed our marks.", "A search with twice the effort, from another seed, found a lower form, by over 0.02 J/m², in 3 of 34 films with an ending or moved ions that keep their phase. The largest gain was 0.09 J/m², or 8% of their mean surface energy.", "The records give the forms so found, but a film with no such start may have missed as much.", "In PBEsol, Quantum ESPRESSO's energies for each area differ from VASP's by 1.1% on average, in 82 of our bare films.", "On average over the 319 of our bare ZrO2 films that had both, one-shot HSE06 differs from self-consistent HSE06 by 0.2% in the energy for each area, +0.05 eV (+0.6%) in the ionisation energy and +0.12 eV (+2.4%) in the gap."], "doubts": ["Some of these results are doubtful; see the notes after them."], "thickness_at_the_crystal's_density_nm": 1.46, "r²SCAN+rVV10_phase": "Of the 81 bonds that its middle has as cut, it has broken 3, and it has made 1 new. As vectors they lie 0.29 Å from the crystal's. The coordination there is 6.4. So it keeps its phase.", "energies": {"about": "The film's energy over that of its crystal and the gases, for the area of its two faces, so it's their mean. The cell takes up 3 O2, as free molecules at 0 K.", "excess_energy_J_per_m2": {"r²SCAN+rVV10": 2.347, "r²SCAN": 2.229, "PBEsol": 1.945, "LDA": 1.823, "one-shot HSE06": 2.29, "spread_as_percent_of_the_main_value": 22}, "the_compound's_usual_phase": "monoclinic (P2₁/c)", "the_film's_energy_over_that_phase's_crystal_and_the_gases_meV_per_cation": {"r²SCAN+rVV10": 713.8, "r²SCAN": 694.9, "PBEsol": 615.1, "LDA": 567.4, "one-shot HSE06": 724.9}, "its_own_crystal's_part_of_that_meV_per_cation": {"r²SCAN+rVV10": 34.8, "r²SCAN": 50.0, "PBEsol": 52.3, "LDA": 40.1, "one-shot HSE06": 62.4}, "coverage": "8.09 × (O added as a peroxide) per nm²", "energy_of_the_change_from_the_bare_film_eV": {"for": "each (O added as a peroxide)", "r²SCAN+rVV10": 0.158, "r²SCAN": 0.253, "PBEsol": 0.125, "LDA": -0.154, "one-shot HSE06": 0.394, "methods_agree_on_the_sign": "no"}}, "r²SCAN+rVV10_stress": {"about": "The film's stress beyond its crystal's, as the mean of its two faces. It's positive where a face would shrink, and x is along the cell's first axis.", "excess_stress_N_per_m": {"xx": -1.83, "yy": 3.26, "xy": 0.49}}, "r²SCAN+rVV10_polarisation": {"the_crystal's_bound_charge_by_formal_charges": "0.91 e on each face of the cell (39 μC/cm²), positive on the bottom", "cations'_mean_shift_against_the_anions_along_x_y_and_the_normal_A": {"in_the_crystal": [0.0, -0.201, -0.208], "in_the_film's_middle": [0.04, -0.163, -0.049]}, "about_that_shift": "The film's is the crystal's, plus the mean change in each middle cation's offset from the centre of the 8 anions that are its nearest in the unstrained crystal.", "that_shift_in_the_middle_along_the_crystal's_as_percent_of_it": 51}, "levels_eV": {"the_top's_vacuum_over_the_bottom's": {"r²SCAN+rVV10": 1.95, "r²SCAN": 1.95, "PBEsol": 1.81, "LDA": 1.82}, "about_the_edges": "Against the vacuum beside each face. The film's own edges are its last filled and first empty levels, wherever in the film they lie. The crystal's edges are those of the bulk, placed by the mean potential at the middle layers' cations, so they leave out surface states and confinement.", "the_film's_own_edges": {"r²SCAN+rVV10": {"top": {"ionisation_energy": 7.25, "electron_affinity": 5.53}, "bottom": {"ionisation_energy": 5.3, "electron_affinity": 3.58}, "gap": 1.72}, "one-shot HSE06": {"top": {"ionisation_energy": 8.13, "electron_affinity": 5.01}, "bottom": {"ionisation_energy": 6.18, "electron_affinity": 3.06}, "gap": 3.12}}, "the_crystal's_edges": {"r²SCAN+rVV10": {"top": {"ionisation_energy": 9.03, "electron_affinity": 4.64}, "bottom": {"ionisation_energy": 7.08, "electron_affinity": 2.69}, "gap": 4.38}, "one-shot HSE06": {"top": {"ionisation_energy": 9.77, "electron_affinity": 4.17}, "bottom": {"ionisation_energy": 7.82, "electron_affinity": 2.22}, "gap": 5.6}}, "change_in_the_crystal's_ionisation_energy_from_the_bare_film_as_the_faces'_mean": {"r²SCAN+rVV10": 1.26, "one-shot HSE06": 1.27, "methods_agree_on_the_sign": "yes"}, "a_triplet's_energy_over_this_state_in_r²SCAN+rVV10": "about 3.4. "}, "r²SCAN+rVV10_structure": {"about": "Coordinations are Hoppe's effective ones, with their weighted bond lengths. An anion's charge is Bader's, with its hydrogens'. A face's anions are those down to 1.2 Å under its outer layer of cations.", "space_group_within_0.05_A": "P1", "its_cut_leaves_two_like_faces": false, "the_crystal": {"coordination": 6.8, "bond_A": 2.148, "bader_charge_e": 2.68, "anions": ["4 O on 3 cations at 2.12 Å, -1.33 e", "4 O on 4 cations at 2.19 Å, -1.35 e"]}, "layers_of_cations_from_the_top": {"coordination": [7.0, 6.4, 6.7, 6.3, 6.1, 6.4, 7.1, 6.6], "bond_A": [2.158, 2.127, 2.156, 2.132, 2.12, 2.134, 2.15, 2.151], "bader_charge_e": [2.64, 2.65, 2.7, 2.68, 2.68, 2.67, 2.65, 2.64]}, "spacings_between_them_A": [1.787, 1.818, 1.932, 1.798, 1.904, 2.059, 1.683], "their_changes_from_the_crystal's_percent": [-2.4, -0.7, 5.5, -1.8, 4.0, 12.5, -8.1], "each_face's_anions_and_any_foreign_ones_inside": {"top": ["1 O on 3 cations at 2.08 Å, -1.28 e", "1 O of a peroxide on 1 cation at 2.03 Å, -0.56 e", "4 O of a peroxide on 2 cations at 2.21 Å, -0.66 e", "1 O of a peroxide on 3 cations at 2.19 Å, -0.78 e"], "bottom": ["2 O on 3 cations at 2.09 Å, -1.29 e", "4 O of a peroxide on 2 cations at 2.24 Å, -0.68 e"]}, "cell_A": [[5.062, 0.0, 0.0], [0.0, 7.325, 0.0], [0.0, 0.0, 30.3]], "fractional_positions": {"O": "0.7435 0.9096 0.7690; 0.8152 0.4914 0.7412; 0.9106 0.0014 0.7355; 0.3206 0.5981 0.7227; 0.3246 0.3976 0.7222; 0.4506 0.0098 0.7008; 0.8265 0.5072 0.6926; 0.9747 0.2001 0.6627; 0.9424 0.8136 0.6522; 0.4514 0.7292 0.6474; 0.4774 0.2768 0.6442; 0.9527 0.4881 0.6093; 0.5287 0.9903 0.5912; 0.0393 0.0800 0.5828; 0.4949 0.5183 0.5794; 0.0590 0.7424 0.5500; 0.4762 0.2419 0.5298; 0.9506 0.3527 0.5248; 0.5298 0.7772 0.5211; 0.9426 0.0043 0.4895; 0.5362 0.4980 0.4652; 0.0655 0.6222 0.4630; 0.4661 0.0405 0.4596; 0.0585 0.2749 0.4280; 0.9188 0.9012 0.4068; 0.4563 0.7711 0.4055; 0.5163 0.2851 0.3889; 0.9386 0.5862 0.3769; 0.0210 0.4488 0.3450; 0.9497 0.0847 0.3382; 0.4409 0.0138 0.3359; 0.5041 0.5728 0.3301; 0.9832 0.7687 0.3025; 0.3418 0.2878 0.2816; 0.8584 0.3997 0.2639; 0.4458 0.8082 0.2616; 0.8567 0.2012 0.2580; 0.2182 0.8010 0.2310", "Zr": "0.6906 0.7746 0.7112; 0.6956 0.2339 0.7091; 0.2231 0.4961 0.6589; 0.2456 0.0013 0.6435; 0.7366 0.7364 0.5932; 0.7324 0.2664 0.5891; 0.2642 0.9945 0.5309; 0.2685 0.5241 0.5240; 0.7483 0.2487 0.4731; 0.7364 0.7796 0.4631; 0.2830 0.5082 0.4086; 0.2533 0.0546 0.4019; 0.7268 0.8207 0.3512; 0.6677 0.2881 0.3234; 0.1699 0.0224 0.2822; 0.2239 0.5666 0.2813"}}, "notes_on_the_results": {"doubts": ["By formal charges, the crystal's polarisation and any moved ions leave over 11 μC/cm² on each face. So its energy and stress include those of the field and the changed polarisation throughout it, and aren't its faces' own.", "The bare film that its change counts from is only metastable, 0.24 J/m² over one that has left the phase, in r²SCAN+rVV10."]}, "run_times": ["a crystal's r²SCAN+rVV10 relaxation in VASP, with steps from PET-MAD, 10 runs (12 to 24 atoms): 274 to 1,537 s each on 16 vCPUs (AMD EPYC, Intel Xeon).", "a search of the faces with the learned potential PET-MAD, 6 runs (48 to 54 atoms): 233 to 697 s each on 16 vCPUs (AMD EPYC, Intel Xeon).", "a film's r²SCAN+rVV10 relaxation in VASP, with steps from PET-MAD, 15 runs (48 to 54 atoms): 327 to 2,246 s each on 16 vCPUs (AMD EPYC, Intel Xeon).", "relaxations with the learned potential PET-MAD, 7 runs (48 to 54 atoms): 38 to 98 s each on 8 vCPUs (AMD EPYC, Intel Xeon).", "a film's single points in VASP, in r²SCAN+rVV10, r²SCAN, PBEsol and the LDA, with Bader's charges by critic2, 2 runs (48 to 54 atoms): 683 to 730 s each on 16 vCPUs (AMD EPYC).", "a film's r²SCAN+rVV10 single point in VASP, as a triplet (54 atoms): 2,245 s on 16 vCPUs (AMD EPYC).", "a film's one-shot HSE06 single point in VASP, after one in r²SCAN+rVV10, 2 runs (48 to 54 atoms): 880 to 1,087 s each on 16 vCPUs (AMD EPYC, Intel Xeon).", "a crystal's single points in VASP, in r²SCAN+rVV10, r²SCAN, PBEsol and the LDA, with Bader's charges by critic2 (12 atoms): 180 s on 8 vCPUs (AMD EPYC).", "a crystal's one-shot HSE06 single point in VASP, after one in r²SCAN+rVV10, 3 runs (12 atoms): 143 to 197 s each on 8 vCPUs (AMD EPYC, Intel Xeon).", "a crystal's single points in VASP, in r²SCAN+rVV10, r²SCAN, PBEsol and the LDA, with Bader's charges by critic2, 2 runs (12 atoms): 179 to 240 s each on 16 vCPUs (AMD EPYC).", "a film's HSE06 single point in VASP, after one in r²SCAN+rVV10 (48 atoms): 4,817 s on 32 vCPUs (Intel Xeon).", "a crystal's HSE06 single point in VASP, after one in r²SCAN+rVV10 (12 atoms): 1,358 s on 32 vCPUs (AMD EPYC).", "a crystal's r²SCAN+rVV10 relaxation in VASP, with steps from PET-MAD, 2 runs (12 atoms): 330 to 446 s each on 8 vCPUs (Intel Xeon).", "a molecule's r²SCAN+rVV10 relaxation in VASP, with steps from PET-MAD, and its single points in the other functionals (2 atoms): 832 s on 16 vCPUs (AMD EPYC)."]}